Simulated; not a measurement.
{"formula": "ZrB2", "space_group": "P6/mmm", "property": "electric field gradients and quadrupole couplings", "method": {"name": "r²SCAN", "program": "dft", "known_error": "In our tests on 74 crystals, 83 quadrupole couplings of various elements lay typically 10% from the measured ones, and within 25% four times in five, though small ones can be far off."}, "notes": ["The gradients are for atoms at rest. Vzz is the tensor's principal value of largest size. A coupling is the size of eQVzz/h, for the isotope's tabulated quadrupole moment Q (Stone, IAEA, INDC(NDS)-0833, 2021)."], "caution": "Some of these results are doubtful; see the notes after them.", "structure": {"cell": {"a": 3.168, "c": 3.551}, "sites": [["Zr", "1a", 0, 0, 0], ["B", "2d", "1/3", "2/3", 0.5]], "relaxed_in": "r²SCAN", "starting_structure": "a measured one from the Crystallography Open Database"}, "values": {"sites": {"Zr": {"Vzz_1e21_V_per_m2": 4.17, "asymmetry": 0.0, "isotope": "91Zr", "quadrupole_coupling_size_MHz": 17.7, "highest_NQR_line_MHz": 5.32}, "B": {"Vzz_1e21_V_per_m2": 0.09, "asymmetry": 0.0, "Vzz_axis": "along c", "isotope": "11B", "quadrupole_coupling_size_MHz": 0.09, "highest_NQR_line_MHz": 0.045}}}, "measured": ["The measured quadrupole coupling of its Zr atoms is 18.47 MHz, for ⁹¹Zr, at room temperature, by nuclear magnetic resonance, on a powder (Bastow et al., Solid State Nuclear Magnetic Resonance, 2026)."], "ground_state": {"method": "r²SCAN", "program": "dft", "energy_above_hull_meV_per_atom": 0, "magnetic_order": "none"}, "notes_on_the_results": {"notes": ["By Löwdin's projections, B's p orbital along the axis of Vzz holds 0.91 electrons, and the two across it 0.85 each on average. These counts move charge from anions to cations, so they compare only between sites with like neighbours, and to about 0.03 electron. So small an imbalance says little about the gradient.", "At Zr, a coarser mesh of k-points may change the gradient by up to a quarter, or by 0.04 × 10²¹ V/m² where it is small."]}, "run_times": {"this_property": ["r²SCAN single point with electric field gradients (3 atoms, 37,975 k-points): 5 s on 16 vCPUs (Intel Xeon).", "r²SCAN single point with electric field gradients (3 atoms, 15,548 k-points): 14 s on 4 vCPUs (Intel Xeon).", "r²SCAN single point (3 atoms, 8,379 k-points): 9 s on 4 vCPUs (AMD EPYC).", "Together these used 2.9 vCPU-minutes."]}}